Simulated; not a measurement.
{"formula": "SrIn2SnO6", "space_group": "R3", "property": "effective masses", "method": {"name": "r²SCAN without spin–orbit coupling or phonons, as the bare bands' conductivity masses, averaged over each edge's carriers at 300 K", "program": "The DFT code and BoltzTraP2 26.3.1", "known_error": "We have no test on bands as narrow as its holes', whose masses depend strongly on the functional, and whose real carriers often hop as small polarons, while in our tests the electrons' masses of 12 semiconductors were 8% off HSE06's."}, "notes": ["A carrier's mass is the harmonic mean over directions.", "The distance to the next band is the least at one k-point, among the states within 0.1 eV of the edge.", "Coordinates of k are in the reciprocal axes of the conventional cell.", "The remaining notes are on the crystal's structure and ground state.", "The gap of an oxide of Zn, Cd, In or tetravalent Sn in r²SCAN is often half the real one."], "values": {"electron_mass_mₑ": 0.26, "electron_masses_by_direction_mₑ": {"in the ab plane": 0.25, "along c": 0.27}, "electron_density_of_states_mass_mₑ": 0.25, "effective_density_of_conduction_states_at_300_K_per_cm3": 3.2e+18, "conduction_bottom_at": "Γ", "distance_to_the_next_conduction_band_eV": 4.51, "hole_mass_mₑ": 6.7, "hole_masses_by_direction_mₑ": {"in the ab plane": 5.6, "along c": 11}, "hole_density_of_states_mass_mₑ": 20, "effective_density_of_valence_states_at_300_K_per_cm3": 2.2e+21, "valence_top_at": "near k = (0.39, −0.36, 0.67)", "distance_to_the_next_valence_band_eV": 0.06}, "structure": {"cell": {"a": 5.619, "c": 14.9}, "sites": [["Sr", "3a", 0, 0, 0], ["In", "3a", 0, 0, 0.2226], ["In", "3a", 0, 0, 0.7315], ["Sn", "3a", 0, 0, 0.525], ["O", "9b", 0.0058, 0.3259, 0.1305], ["O", "9b", 0.0906, 0.7219, 0.2876]], "relaxed_in": "r²SCAN", "starting_structure": "a calculated one from the Alexandria database"}, "ground_state": {"method": "r²SCAN", "program": "dft", "energy_above_hull_meV_per_atom": 74, "magnetic_order": "none"}, "run_times": {"this_property": ["r²SCAN single point with band energies, 3 runs (10 atoms, 4×4×4 k-mesh): from 6 s (bands at 3 k-points) to 13 s (bands at 74 k-points) on 4 vCPUs (AMD EPYC), summing to 25 s.", "r²SCAN single point with band energies, 4 runs (10 atoms, 4×4×4 k-mesh): from 10 s to 20 s (both of those: bands at 320 k-points) on 16 vCPUs (Intel Xeon), summing to 54 s.", "BoltzTraP2, band interpolation and Boltzmann transport (10 atoms, 5 bands, 522 irreducible k-points): 43 s on 4 vCPUs (AMD EPYC).", "Together these used 19 vCPU-minutes."]}}